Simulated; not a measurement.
{"series": "Core levels of the products of the adsorption of trimethylsilyl compounds, Me3SiX, on bare β-Si₃N₄(0001)", "what_changes": "the group X", "about": "These values are gathered from the members' own records, and the series may have further members that aren't given here. A pair of members is compared in the methods that have both. The methods disagree on it if two put it in opposite orders, each by more than any stated margin, and it's otherwise too close to tell if one is within that margin. Signs are counted likewise. A percentage is null where the mean size is within the margin. Agreement between methods doesn't show that they're right.", "quantities": [{"quantity": "Si 2p3/2 binding energy from the clean face's vacuum level, in eV", "methods_and_checks": ["Plane-wave PAW DFT in VASP 6.6.1, as the difference of total energies with and without a core hole, corrected on a surface for the hole's periodic images. Each functional takes the same structure, which r²SCAN+rVV10 in our DFT code relaxed, mostly from a learned potential's proposal. Each element's binding energies are tied to one measured line, so the functionals' agreement on their size shows little, and it's their changes between members that test them. The runs have a frozen core, and on our test molecules r²SCAN's 2p shifts of Al, Si, P and S were on average 6 to 7% larger than all-electron PySCF's, by up to 0.6 eV, and some metals' were off by as large a share or more. A small shift whose initial- and final-state parts nearly cancel can be off by a larger one. A member with unlike atoms of an element gives the sort that its note names. Unless the quantity names an element, that atom can be of another element from one member to the next, as the one that binds comes first. Outside metals each face has its own zero, its vacuum level, so a change of binding energy between faces includes that of their potentials, and spectra wouldn't show it as it stands. Members can differ in their site and coverage, and their own records have the known errors."], "members": [{"member": "SiHMe3", "note": "2p3/2 of Si in C2H7Si, bonded to H and 2 C, and to N of the surface; its sort is unchecked against measurements", "r²SCAN": 107.28, "HSE06": 107.37, "PBEsol": 107.2}, {"member": "SiMe4", "note": "2p3/2 of Si in C4H9Si, bonded to 4 C; its sort is unchecked against measurements", "r²SCAN": 106.18, "HSE06": 106.19, "PBEsol": 106.23}, {"member": "SiMe3Cl", "note": "2p3/2 of Si in C3H8Si, bonded to 3 C, and to N of the surface; its sort is unchecked against measurements", "r²SCAN": 106.12, "HSE06": 106.13, "PBEsol": 106.13}, {"member": "SiMe3(NMe2)", "note": "2p3/2 of Si in C4H11NSi, bonded to 2 C and N, and to N of the surface; its sort is unchecked against measurements", "r²SCAN": 107.78, "HSE06": 107.85, "PBEsol": 107.71}, {"member": "SiMe3(NHSiMe3)", "note": "2p3/2 of Si in C5H16NSi2, bonded to N and 2 C, and to N of the surface; its sort is unchecked against measurements", "r²SCAN": 107.07, "HSE06": 107.09, "PBEsol": 107.0}], "agreement": {"margin": 0.1, "all methods": {"on_each_member's_sign": {"agree": 5, "disagree": 0}, "on_each_pair's_order": {"agree": 9, "disagree": 0, "too_close_to_tell": 1}}, "HSE06 against r²SCAN": {"on_each_member's_sign": {"agree": 5, "disagree": 0}, "on_each_pair's_order": {"agree": 9, "disagree": 0, "too_close_to_tell": 1}, "mean_difference": 0.04, "mean_absolute_difference_as_percent_of_the_mean_size": 0.0, "mean_absolute_difference_in_changes_between_members_as_percent_of_their_mean_size": 5.0}, "PBEsol against r²SCAN": {"on_each_member's_sign": {"agree": 5, "disagree": 0}, "on_each_pair's_order": {"agree": 9, "disagree": 0, "too_close_to_tell": 1}, "mean_difference": -0.032, "mean_absolute_difference_as_percent_of_the_mean_size": 0.1, "mean_absolute_difference_in_changes_between_members_as_percent_of_their_mean_size": 7.7}}}, {"quantity": "shift of the named atom's line from the free molecule's, in eV", "methods_and_checks": ["Plane-wave PAW DFT in VASP 6.6.1, as the difference of total energies with and without a core hole, corrected on a surface for the hole's periodic images. Each functional takes the same structure, which r²SCAN+rVV10 in our DFT code relaxed, mostly from a learned potential's proposal. Each element's binding energies are tied to one measured line, so the functionals' agreement on their size shows little, and it's their changes between members that test them. The runs have a frozen core, and on our test molecules r²SCAN's 2p shifts of Al, Si, P and S were on average 6 to 7% larger than all-electron PySCF's, by up to 0.6 eV, and some metals' were off by as large a share or more. A small shift whose initial- and final-state parts nearly cancel can be off by a larger one. A member with unlike atoms of an element gives the sort that its note names. Unless the quantity names an element, that atom can be of another element from one member to the next, as the one that binds comes first. Outside metals each face has its own zero, its vacuum level, so a change of binding energy between faces includes that of their potentials, and spectra wouldn't show it as it stands. Members can differ in their site and coverage, and their own records have the known errors."], "members": [{"member": "SiHMe3", "note": "2p3/2 of Si in C2H7Si, bonded to H and 2 C, and to N of the surface; counted from free SiHMe3's Si bonded to H and 3 C; its sort is unchecked against measurements", "r²SCAN": 1.31, "HSE06": 1.39, "PBEsol": 1.2}, {"member": "SiMe4", "note": "2p3/2 of Si in C4H9Si, bonded to 4 C; counted from free SiMe4's Si bonded to 4 C; its sort is unchecked against measurements", "r²SCAN": 0.48, "HSE06": 0.47, "PBEsol": 0.49}, {"member": "SiMe3Cl", "note": "2p3/2 of Si in C3H8Si, bonded to 3 C, and to N of the surface; counted from free SiMe3Cl's Si bonded to 3 C and Cl; its sort is unchecked against measurements", "r²SCAN": -0.79, "HSE06": -0.82, "PBEsol": -0.76}, {"member": "SiMe3(NMe2)", "note": "2p3/2 of Si in C4H11NSi, bonded to 2 C and N, and to N of the surface; counted from free SiMe3(NMe2)'s Si bonded to N and 3 C; its sort is unchecked against measurements", "r²SCAN": 1.93, "HSE06": 1.97, "PBEsol": 1.85}, {"member": "SiMe3(NHSiMe3)", "note": "2p3/2 of Si in C5H16NSi2, bonded to N and 2 C, and to N of the surface; counted from free SiMe3(NHSiMe3)'s Si bonded to N and 3 C; its sort is unchecked against measurements", "r²SCAN": 1.17, "HSE06": 1.18, "PBEsol": 1.11}], "agreement": {"margin": 0.1, "all methods": {"on_each_member's_sign": {"agree": 5, "disagree": 0}, "on_each_pair's_order": {"agree": 9, "disagree": 0, "too_close_to_tell": 1}}, "HSE06 against r²SCAN": {"on_each_member's_sign": {"agree": 5, "disagree": 0}, "on_each_pair's_order": {"agree": 10, "disagree": 0}, "mean_difference": 0.018, "mean_absolute_difference_as_percent_of_the_mean_size": 3.0, "mean_absolute_difference_in_changes_between_members_as_percent_of_their_mean_size": 4.3}, "PBEsol against r²SCAN": {"on_each_member's_sign": {"agree": 5, "disagree": 0}, "on_each_pair's_order": {"agree": 9, "disagree": 0, "too_close_to_tell": 1}, "mean_difference": -0.042, "mean_absolute_difference_as_percent_of_the_mean_size": 5.1, "mean_absolute_difference_in_changes_between_members_as_percent_of_their_mean_size": 5.9}}}, {"quantity": "C 1s binding energy from the clean face's vacuum level, in eV", "methods_and_checks": ["Plane-wave PAW DFT in VASP 6.6.1, as the difference of total energies with and without a core hole, corrected on a surface for the hole's periodic images. Each functional takes the same structure, which r²SCAN+rVV10 in our DFT code relaxed, mostly from a learned potential's proposal. Each element's binding energies are tied to one measured line, so the functionals' agreement on their size shows little, and it's their changes between members that test them. The runs have a frozen core, and on our test molecules r²SCAN's 2p shifts of Al, Si, P and S were on average 6 to 7% larger than all-electron PySCF's, by up to 0.6 eV, and some metals' were off by as large a share or more. A small shift whose initial- and final-state parts nearly cancel can be off by a larger one. A member with unlike atoms of an element gives the sort that its note names. Unless the quantity names an element, that atom can be of another element from one member to the next, as the one that binds comes first. Outside metals each face has its own zero, its vacuum level, so a change of binding energy between faces includes that of their potentials, and spectra wouldn't show it as it stands. Members can differ in their site and coverage, and their own records have the known errors."], "members": [{"member": "SiHMe3", "note": "1s of C in CH3, bonded to 3 H, and to Si of the surface; its sort is unchecked against measurements", "r²SCAN": 289.24, "HSE06": 289.25, "PBEsol": 289.32}, {"member": "SiMe4", "note": "1s of C in C4H9Si, bonded to 2 H and Si, and to Si of the surface; its sort is unchecked against measurements", "r²SCAN": 289.41, "HSE06": 289.46, "PBEsol": 289.57}, {"member": "SiMe3Cl", "note": "1s of C in C3H8Si, bonded to 2 H and Si, and to Si of the surface; its sort is unchecked against measurements", "r²SCAN": 288.82, "HSE06": 288.85, "PBEsol": 288.98}, {"member": "SiMe3(NMe2)", "note": "1s of C in C4H11NSi, bonded to 2 H and Si, and to Si of the surface; its sort is unchecked against measurements", "r²SCAN": 289.55, "HSE06": 289.62, "PBEsol": 289.69}, {"member": "SiMe3(NHSiMe3)", "note": "1s of C in CH3, bonded to 3 H, and to Si of the surface; its sort is unchecked against measurements", "r²SCAN": 289.01, "HSE06": 289.03, "PBEsol": 289.1}], "agreement": {"margin": 0.1, "all methods": {"on_each_member's_sign": {"agree": 5, "disagree": 0}, "on_each_pair's_order": {"agree": 10, "disagree": 0}}, "HSE06 against r²SCAN": {"on_each_member's_sign": {"agree": 5, "disagree": 0}, "on_each_pair's_order": {"agree": 10, "disagree": 0}, "mean_difference": 0.036, "mean_absolute_difference_as_percent_of_the_mean_size": 0.0, "mean_absolute_difference_in_changes_between_members_as_percent_of_their_mean_size": 8.1}, "PBEsol against r²SCAN": {"on_each_member's_sign": {"agree": 5, "disagree": 0}, "on_each_pair's_order": {"agree": 10, "disagree": 0}, "mean_difference": 0.126, "mean_absolute_difference_as_percent_of_the_mean_size": 0.0, "mean_absolute_difference_in_changes_between_members_as_percent_of_their_mean_size": 12.4}}}, {"quantity": "shift from the substrate's own line, of a surface atom that the species has changed, in eV", "methods_and_checks": ["Plane-wave PAW DFT in VASP 6.6.1, as the difference of total energies with and without a core hole, corrected on a surface for the hole's periodic images. Each functional takes the same structure, which r²SCAN+rVV10 in our DFT code relaxed, mostly from a learned potential's proposal. Each element's binding energies are tied to one measured line, so the functionals' agreement on their size shows little, and it's their changes between members that test them. The runs have a frozen core, and on our test molecules r²SCAN's 2p shifts of Al, Si, P and S were on average 6 to 7% larger than all-electron PySCF's, by up to 0.6 eV, and some metals' were off by as large a share or more. A small shift whose initial- and final-state parts nearly cancel can be off by a larger one. A member with unlike atoms of an element gives the sort that its note names. Unless the quantity names an element, that atom can be of another element from one member to the next, as the one that binds comes first. Outside metals each face has its own zero, its vacuum level, so a change of binding energy between faces includes that of their potentials, and spectra wouldn't show it as it stands. Members can differ in their site and coverage, and their own records have the known errors."], "members": [{"member": "SiHMe3", "note": "2p3/2 of surface Si bonded to 3 N, and to C of the species; its sort is unchecked against measurements", "r²SCAN": 0.33, "HSE06": 0.35, "PBEsol": 0.33}, {"member": "SiMe4", "note": "2p3/2 of surface Si bonded to 3 N, and to C of the species; its sort is unchecked against measurements", "r²SCAN": 0.25, "HSE06": 0.27, "PBEsol": 0.26}, {"member": "SiMe3Cl", "note": "2p3/2 of surface Si bonded to 3 N, and to C of the species; its sort is unchecked against measurements", "r²SCAN": -0.72, "HSE06": -0.7, "PBEsol": -0.66}, {"member": "SiMe3(NMe2)", "note": "2p3/2 of surface Si bonded to 3 N, and to N of the species; its sort is unchecked against measurements", "r²SCAN": 1.16, "HSE06": 1.2, "PBEsol": 1.1}, {"member": "SiMe3(NHSiMe3)", "note": "2p3/2 of surface Si bonded to 3 N, and to C of the species; its sort is unchecked against measurements", "r²SCAN": 0.17, "HSE06": 0.19, "PBEsol": 0.18}], "agreement": {"margin": 0.1, "all methods": {"on_each_member's_sign": {"agree": 5, "disagree": 0}, "on_each_pair's_order": {"agree": 8, "disagree": 0, "too_close_to_tell": 2}}, "HSE06 against r²SCAN": {"on_each_member's_sign": {"agree": 5, "disagree": 0}, "on_each_pair's_order": {"agree": 8, "disagree": 0, "too_close_to_tell": 2}, "mean_difference": 0.024, "mean_absolute_difference_as_percent_of_the_mean_size": 4.6, "mean_absolute_difference_in_changes_between_members_as_percent_of_their_mean_size": 1.0}, "PBEsol against r²SCAN": {"on_each_member's_sign": {"agree": 5, "disagree": 0}, "on_each_pair's_order": {"agree": 8, "disagree": 0, "too_close_to_tell": 2}, "mean_difference": 0.004, "mean_absolute_difference_as_percent_of_the_mean_size": 5.3, "mean_absolute_difference_in_changes_between_members_as_percent_of_their_mean_size": 6.4}}}, {"quantity": "N 1s binding energy from the clean face's vacuum level, in eV", "methods_and_checks": ["Plane-wave PAW DFT in VASP 6.6.1, as the difference of total energies with and without a core hole, corrected on a surface for the hole's periodic images. Each functional takes the same structure, which r²SCAN+rVV10 in our DFT code relaxed, mostly from a learned potential's proposal. Each element's binding energies are tied to one measured line, so the functionals' agreement on their size shows little, and it's their changes between members that test them. The runs have a frozen core, and on our test molecules r²SCAN's 2p shifts of Al, Si, P and S were on average 6 to 7% larger than all-electron PySCF's, by up to 0.6 eV, and some metals' were off by as large a share or more. A small shift whose initial- and final-state parts nearly cancel can be off by a larger one. A member with unlike atoms of an element gives the sort that its note names. Unless the quantity names an element, that atom can be of another element from one member to the next, as the one that binds comes first. Outside metals each face has its own zero, its vacuum level, so a change of binding energy between faces includes that of their potentials, and spectra wouldn't show it as it stands. Members can differ in their site and coverage, and their own records have the known errors."], "members": [{"member": "SiMe3(NMe2)", "note": "1s of N in C4H11NSi, bonded to 2 C and Si, and to Si of the surface; its sort is unchecked against measurements", "r²SCAN": 406.52, "HSE06": 406.6, "PBEsol": 406.61}, {"member": "SiMe3(NHSiMe3)", "note": "1s of N in C5H16NSi2, bonded to H and 2 Si, and to Si of the surface; its sort is unchecked against measurements", "r²SCAN": 404.52, "HSE06": 404.58, "PBEsol": 404.57}], "agreement": {"margin": 0.1, "all methods": {"on_each_member's_sign": {"agree": 2, "disagree": 0}, "on_each_pair's_order": {"agree": 1, "disagree": 0}}, "HSE06 against r²SCAN": {"on_each_member's_sign": {"agree": 2, "disagree": 0}, "on_each_pair's_order": {"agree": 1, "disagree": 0}, "mean_difference": 0.07, "mean_absolute_difference_as_percent_of_the_mean_size": 0.0, "mean_absolute_difference_in_changes_between_members_as_percent_of_their_mean_size": 1.0}, "PBEsol against r²SCAN": {"on_each_member's_sign": {"agree": 2, "disagree": 0}, "on_each_pair's_order": {"agree": 1, "disagree": 0}, "mean_difference": 0.07, "mean_absolute_difference_as_percent_of_the_mean_size": 0.0, "mean_absolute_difference_in_changes_between_members_as_percent_of_their_mean_size": 2.0}}}]}